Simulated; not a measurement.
{"formula": "Ca3Pt2In", "space_group": "Immm", "property": "relaxed structure and formation energy", "method": {"name": "r²SCAN", "program": "our DFT code", "known_error": "On alloys and other crystals with few anions or none in our tests, it missed measured formation enthalpies by 0.05 eV per atom and volumes by 1.5% on average. Its competing phases and elements may have used any of our builds. Put on one zero, their energies agreed within 0.13 meV per atom in nine of ten, but about one magnetic run in fifty ended in another state."}, "notes": ["A learned potential took the relaxation's first steps, and DFT finished it. No distortion of lower symmetry was looked for, except any that an order of spins or orbitals brings, so the crystal may be unstable against one.", "The values with spin–orbit coupling rest on a further run, with no atom moved. All the others leave it out. In our tests on six compounds, our DFT code and VASP differed by 0.01 eV per atom on average in the coupling's effect on the formation energy.", "The hull is built from a list of measured and predicted phases of these elements, in the same method. Most of those were relaxed by a learned potential and then loosely by DFT, which in a few left the potential's cell as it was.", "In our tests the cohesive energies of 22 transition metals missed by 0.4 eV per atom on average, and a compound carries its elements' errors in proportion.", "The states at the Fermi level are averaged over about 0.1 eV.", "A label such as Ca1 counts that element's sites, in the structure's order.", "The formation energy is relative to fcc Ca, fcc Pt and tetragonal In.", "Our list of phases has no other structure of this formula, so none was compared."], "values": {"formation_energy_eV_per_atom": -0.796, "energy_above_hull_meV_per_atom": 104, "cohesive_energy_eV_per_atom": 4.13, "band_gap_eV": 0.0, "states_at_fermi_level_per_eV_per_atom": 0.59, "unenhanced_sommerfeld_coefficient_mJ_per_K2_per_mol_of_atoms": 1.4, "density_g_per_cm3": 7.09, "volume_Å3_per_atom": 24.4, "magnetic_order": "none", "formation_energy_with_spin_orbit_eV_per_atom": -0.757, "band_gap_with_spin_orbit_eV": 0.0, "states_at_fermi_level_with_spin_orbit_per_eV_per_atom": 0.6, "dimensions_of_bonding": 3, "is_polar": false, "nearest_neighbours_Å": {"Ca–Pt": 2.88, "Pt–In": 2.98}, "neighbours": {"Ca1": "4 Pt at 2.88 Å, 4 In at 3.09 Å and 4 Ca at 3.56 Å [cuboctahedron]", "Ca2": "5 Pt (1 at 2.97 and 4 at 3.20 Å), 2 In at 3.48 Å and 6 Ca (2 at 3.56 and 4 at 3.77 Å)", "Pt": "7 Ca (2 at 2.88, 1 at 2.97 and 4 at 3.20 Å) and 2 In at 2.98 Å", "In": "4 Pt at 2.98 Å and 8 Ca (4 at 3.09 and 4 at 3.48 Å) [distorted cuboctahedron]"}, "shortest_distances_of_other_pairs_Å": {"Pt–Pt": 3.9}, "lowest_mixture_of_other_formulas": [{"formula": "Ca2Pt2In", "space_group": "C2/c", "share_of_atoms": 0.556, "formation_energy_eV_per_atom": -0.988, "structure_is_from": "the Materials Project"}, {"formula": "Ca5Pt2In", "space_group": "I4/mcm", "share_of_atoms": 0.444, "formation_energy_eV_per_atom": -0.791, "structure_is_by_analogy": true}], "energy_above_that_mixture_meV_per_atom": 104}, "structure": {"cell": {"a": 4.24, "b": 4.501, "c": 15.339}, "sites": [["Ca", "2a", 0, 0, 0], ["Ca", "4j", 0.5, 0, 0.3204], ["Pt", "4j", 0.5, 0, 0.1271], ["In", "2c", 0.5, 0.5, 0]], "relaxed_in": "r²SCAN", "before_relaxation": {"source": "a calculated one from the Alexandria database", "space_group": "Immm", "cell": {"a": 4.259, "b": 4.512, "c": 15.499}, "sites": [["Ca", "2a", 0, 0, 0], ["Ca", "4j", 0.5, 0, 0.3205], ["Pt", "4j", 0.5, 0, 0.1284], ["In", "2c", 0.5, 0.5, 0]]}}, "notes_on_the_results": {"notes": ["No lower state came from starting with parallel spins."]}, "run_times": {"relaxation_and_ground_state": ["The learned potential PET-MAD, first guess at the structure, which DFT may not use (6 atoms): 13 s on 4 vCPUs (Intel Xeon).", "Our DFT code, r²SCAN single point, 5 runs (6 atoms): from 10 s (240 k-points, spin-polarised, light settings) to 23 s (576 k-points) on 4 vCPUs, summing to 76 s.", "Our DFT code, r²SCAN relaxation (6 atoms, 243 k-points, 6 steps): 11 s on 4 vCPUs (AMD EPYC).", "Our DFT code, r²SCAN single point with band energies (6 atoms, 336 k-points, bands at 296 k-points): 8 s on 16 vCPUs (Intel Xeon).", "Our DFT code, r²SCAN single point with density of states (6 atoms, 147 k-points, 1,176-point k-mesh for the density of states): 17 s on 4 vCPUs (AMD EPYC).", "Our DFT code, r²SCAN+SOC single point with density of states (6 atoms, 147 k-points, 1,176-point k-mesh for the density of states): 13 s on 16 vCPUs (AMD EPYC).", "Together these used 13 vCPU-minutes."]}}